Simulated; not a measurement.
{"formula": "Cs3Cr2I9", "space_group": "P6_3/mmc", "property": "a calculation that gave no result", "of": {"calculation": "magnetocrystalline anisotropy", "settings": {"functional": "r2SCAN", "self-consistent": false}}, "method": {"name": "magnetocrystalline anisotropy, for the crystal as relaxed in r²SCAN+U+rVV10 (U = 1 eV on Cr)", "program": "dft"}, "notes": ["The remaining notes are on the crystal's structure and ground state.", "In our tests on five chlorides and bromides, the gap in r²SCAN with a U was up to 1.5 eV too narrow.", "With spin–orbit coupling a gap in r²SCAN+U+rVV10 is usually too narrow, so it needn't be nearer the real one than the gap without.", "r²SCAN+U+rVV10 can choose the wrong magnetic order, or give one to a crystal that really has none."], "caution": "The crystal's structure or ground state is in some doubt; see the notes after the results.", "structure": {"cell": {"a": 8.03, "c": 20.145}, "sites": [["Cs", "2b", 0, 0, 0.25], ["Cs", "4f", "1/3", "2/3", 0.0734], ["Cr", "4f", "1/3", "2/3", 0.6615], ["I", "6h", 0.5089, 0.0178, 0.25], ["I", "12k", 0.1713, 0.3426, 0.5882]], "relaxed_in": "r²SCAN+U+rVV10 (U = 1 eV on Cr)", "starting_structure": "a measured one from the Crystallography Open Database"}, "ground_state": {"method": "r²SCAN+U+rVV10", "program": "dft", "energy_above_hull_meV_per_atom": 0, "magnetic_order": "antiferromagnetic"}, "notes_on_the_results": {"notes": ["The anisotropy is not settled, since the spins' response to spin–orbit coupling comes out unstable. An unstable response may be the method's fault, or the calculated collinear order may be no minimum.", "The remaining notes are on the crystal's structure and ground state.", "The ground state's band edges weren't searched for again with spin–orbit coupling, so its gap with that may be too wide."]}, "run_times": {"this_calculation": ["r²SCAN single point with force-theorem magnetic anisotropy, stopped by an error, 3 runs (56 atoms, 6 k-points, spin-polarised): 13 to 22 min each on 16 vCPUs (AMD EPYC), summing to 49 min."]}}